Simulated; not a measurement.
{"formula": "MgNbOsAl", "space_group": "F-43m", "property": "lattice thermal conductivity", "of": {"temperature_K": 600}, "method": {"name": "the phonons' Boltzmann equation with three-phonon, four-phonon and isotope scattering, and wave-like tunnelling between branches, on forces from r²SCAN", "program": "The DFT code, phono3py 4.13 and FourPhonon 1.3, with our own scripts for the force constants", "known_error": "In our test of r²SCAN near 300 K on 44 crystals that are bonded in three dimensions, it lay typically 13% above single crystals' measured values and 50% above polycrystals', and one in ten was off by a factor of 2."}, "notes": ["The crystal is taken as perfectly ordered, and any mixing of its elements on one kind of site, as in a solid solution, would usually lower the conductivity, and greatly if their masses differ widely.", "The conductivity is a mean over directions, for the perfect lattice as it is at 0 K, whether or not that survives to this temperature.", "The force constants were fitted to the forces in 84 randomly displaced supercells, with Born charges found by perturbation theory with r²SCAN.", "The strongest bonds set the cubic forces' share, which says little of a loosely held atom.", "The carriers' medians are weighted by the heat that each mode carries, and that of the free path needn't be the product of the other two. These medians follow whichever modes still carry the heat, so more scattering can raise them.", "Branches are counted from the lowest at each wavevector.", "The phonons' mesh has 3,375 wavevectors, and a listed mode's share of the heat is that of all its equivalent wavevectors together. The modes nearest Γ also stand for the longer waves that the mesh misses, so their shares, and those of the lowest frequencies, depend on the mesh.", "Tunnelling between branches is in the conductivity, and is left out of the shares of the heat and of the medians.", "Wavevectors q are in the reciprocal axes of the conventional cell.", "The values leave out spin–orbit coupling.", "The remaining notes are on the crystal's structure and ground state.", "In an intermetallic compound, boride, carbide or silicide of a transition metal, the gap in r²SCAN can be too wide as well as too narrow."], "values": {"conductivity_W_per_m_K": 6.6, "isotopically_pure_conductivity_W_per_m_K": 6.7, "conductivity_in_100_nm_grains_W_per_m_K": 5.0, "frequency_below_which_heat_is_carried_in_100_nm_grains_cm-1": {"50%": 91, "90%": 208}, "percent_of_heat_by_the_lowest_three_branches_in_100_nm_grains": 86, "lattice_thermal_diffusivity_mm2_per_s": 2.6, "isochoric_heat_capacity_MJ_per_m3_K": 2.59, "heat_carriers": {"median_free_path_nm": 21, "median_speed_km_per_s": 2.8, "median_lifetime_ps": 6.6, "percent_of_heat_capacity_that_carries_half_the_heat": 2.5}, "frequency_below_which_heat_is_carried_cm-1": {"50%": 80, "90%": 156}, "percent_of_heat_by_frequency_cm-1": {"0 to 25": 6, "25 to 50": 19, "50 to 75": 21, "75 to 100": 20, "100 to 125": 18, "125 to 150": 5, "150 to 175": 3, "175 to 200": 0, "200 to 225": 1, "225 to 250": 2, "over 250": 4}, "percent_of_heat_by_branch": {"1": 38, "2": 25, "3": 26, "4": 1, "5": 2, "6": 1, "7 to 12": 6}, "modes_that_carry_the_most_heat": [{"branch": 3, "at": "q = (1/15, 1/15, 1/15)", "equivalent_wavevectors": 8, "frequency_cm-1": 38, "speed_km_per_s": 6.0, "lifetime_ps": 22, "percent_of_heat": 3.5}, {"branch": 3, "at": "q = (2/15, 0, 0)", "equivalent_wavevectors": 6, "frequency_cm-1": 36, "speed_km_per_s": 5.0, "lifetime_ps": 42, "percent_of_heat": 3.4}, {"branch": 3, "at": "q = (1/5, 1/15, 1/15)", "equivalent_wavevectors": 24, "frequency_cm-1": 65, "speed_km_per_s": 5.3, "lifetime_ps": 11, "percent_of_heat": 2.9}, {"branch": 1, "at": "q = (1/15, 1/15, 1/15)", "equivalent_wavevectors": 8, "frequency_cm-1": 17, "speed_km_per_s": 2.8, "lifetime_ps": 68, "percent_of_heat": 2.4}, {"branch": 2, "at": "q = (1/15, 1/15, 1/15)", "equivalent_wavevectors": 8, "frequency_cm-1": 17, "speed_km_per_s": 2.8, "lifetime_ps": 68, "percent_of_heat": 2.4}, {"branch": 1, "at": "q = (1/5, 1/15, 1/15)", "equivalent_wavevectors": 24, "frequency_cm-1": 35, "speed_km_per_s": 3.5, "lifetime_ps": 20, "percent_of_heat": 2.3}, {"branch": 1, "at": "q = (2/15, 0, 0)", "equivalent_wavevectors": 6, "frequency_cm-1": 26, "speed_km_per_s": 3.6, "lifetime_ps": 40, "percent_of_heat": 1.6}, {"branch": 2, "at": "q = (2/15, 0, 0)", "equivalent_wavevectors": 6, "frequency_cm-1": 26, "speed_km_per_s": 3.6, "lifetime_ps": 40, "percent_of_heat": 1.6}], "heat_capacity_weighted_anharmonic_linewidth_percent_of_frequency": 1.3, "cubic_forces_at_classical_thermal_displacements_percent_of_harmonic": 15, "four_phonon_percent_of_heat_carrying_phonons_scattering": 6, "tunnelling_percent_of_conductivity": 3}, "structure": {"cell": {"a": 6.285}, "sites": [["Mg", "4a", 0, 0, 0], ["Nb", "4c", 0.25, 0.25, 0.25], ["Os", "4b", 0.5, 0.5, 0.5], ["Al", "4d", 0.75, 0.75, 0.75]], "relaxed_in": "r²SCAN", "starting_structure": "a calculated one from the Open Quantum Materials Database"}, "ground_state": {"method": "r²SCAN", "program": "dft", "energy_above_hull_meV_per_atom": 6, "magnetic_order": "none"}, "notes_on_the_results": {"notes": ["The conductivity would be 6% higher without four-phonon scattering, and unchanged in the relaxation-time approximation.", "Our own correction for the longest sound waves, which phono3py's mesh samples poorly, gives 7% of the conductivity.", "The grains' walls are taken to scatter every phonon. The conductivity in grains includes 0.15 W/(m K) of tunnelling, which was calculated again with the walls' scattering added to the modes' widths.", "By the fitted force constants, the lowest optical mode at Γ is 169 cm⁻¹, with 42% of its kinetic energy on Os, 39% on Nb and 15% on Mg; and the lowest mode of the waves that double the cell, at L, is 106 cm⁻¹, moving the atoms mostly across the wavevector, with 90% of its kinetic energy on Os. A mode can be low because its atoms are heavy, so these shares needn't show which atom is held most loosely.", "A separate calculation of its harmonic spectrum, by frozen waves, found no imaginary mode at its own wavevectors."]}, "run_times": {"this_property": ["Drawing of randomly displaced supercells: 1 s on 4 vCPUs (Intel Xeon).", "r²SCAN single point, 84 runs: from 14 s (16 atoms, 24 k-points) to 72 s (32 atoms, 18 k-points) on 4 vCPUs (Intel Xeon), summing to 46 min.", "r²SCAN single point, 4 runs (32 atoms): from 7 s to 18 s (both of those: 24 k-points) on 16 vCPUs, summing to 54 s.", "r²SCAN DFPT permittivity and Born charges with their ground state (4 atoms, 7×7×7 k-mesh, further k-points of its own for the field's response): 24 s on 4 vCPUs (Intel Xeon).", "phono3py and FourPhonon, phonon Boltzmann transport with three-phonon scattering and randomly sampled four-phonon processes, after a fit of force constants to given forces (4 atoms, 3,375 three-phonon q-points): 1.8 min on 16 vCPUs (AMD EPYC).", "Together these used 3.8 vCPU-hours."]}}